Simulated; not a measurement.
{"formula": "Cs3InO3", "space_group": "C2/m", "property": "effective masses", "method": {"name": "r²SCAN+rVV10 without spin–orbit coupling or phonons, as the bare bands' conductivity masses, averaged over each edge's carriers at 300 K", "program": "The DFT code and BoltzTraP2 26.3.1", "known_error": "We have no test on bands as narrow as its holes', whose masses depend strongly on the functional, and whose real carriers often hop as small polarons, while in our tests the electrons' masses of 12 semiconductors were 8% off HSE06's."}, "notes": ["A carrier's mass is the harmonic mean over directions.", "The distance to the next band is the least at one k-point, among the states within 0.1 eV of the edge.", "The remaining notes are on the crystal's structure and ground state.", "The gap in r²SCAN+rVV10 is typically 20 to 30% too narrow, by our tests."], "caution": "The crystal's structure or ground state is in some doubt; see the notes after the results.", "structure": {"cell": {"a": 7.877, "b": 12.226, "c": 7.329, "beta": 102.77}, "sites": [["Cs", "4g", 0, 0.1984, 0], ["Cs", "4h", 0, 0.2621, 0.5], ["Cs", "4i", 0.3655, 0, 0.1558], ["In", "4i", 0.1712, 0, 0.6514], ["O", "4i", 0.0996, 0, 0.3537], ["O", "8j", 0.2063, 0.3622, 0.2288]], "relaxed_in": "r²SCAN+rVV10", "starting_structure": "a calculated one from the Open Quantum Materials Database"}, "values": {"electron_mass_mₑ": 0.44, "electron_masses_by_direction_mₑ": {"at 8° from [101]": 0.38, "along b": 0.41, "at 4° from [10−1]": 0.57}, "electron_density_of_states_mass_mₑ": 0.43, "effective_density_of_conduction_states_at_300_K_per_cm3": 7.2e+18, "conduction_bottom_at": "Γ", "distance_to_the_next_conduction_band_eV": 1.61, "hole_mass_mₑ": 6.2, "hole_masses_by_direction_mₑ": {"at 7° from a": 4.1, "at 7° from the normal to the ab plane": 7.8, "along b": 9.0}, "hole_density_of_states_mass_mₑ": 7.1, "effective_density_of_valence_states_at_300_K_per_cm3": 4.7e+20, "valence_top_at": "Γ", "distance_to_the_next_valence_band_eV": 0.0}, "ground_state": {"method": "r²SCAN+rVV10", "program": "dft", "energy_above_hull_meV_per_atom": 8, "magnetic_order": "none"}, "notes_on_the_results": {"notes": ["The remaining notes are on the crystal's structure and ground state.", "The crystal lies 8 meV per atom above another structure of this formula, one from the Materials Project in space group P2_1/c."]}, "run_times": {"this_property": ["r²SCAN+rVV10 single point with band energies, 5 runs (14 atoms, 30 k-points): from 10 s (bands at 55 k-points) to 50 s (bands at 320 k-points) on 16 vCPUs, summing to 2.4 min.", "BoltzTraP2, band interpolation and Boltzmann transport (14 atoms, 10 bands, 487 irreducible k-points): 6 s on 4 vCPUs (AMD EPYC).", "Together these used 39 vCPU-minutes."]}}